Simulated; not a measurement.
{"formula": "ZnBeTe2", "space_group": "I-42d", "property": "Seebeck coefficient against doping and temperature", "of": {"carriers": "electrons"}, "method": {"name": "Boltzmann equation at a constant relaxation time, on HSE06's bands with spin–orbit coupling", "program": "The DFT code and BoltzTraP2 26.3.1", "known_error": "In our only tests with gaps over 1 eV in r²SCAN, on three oxides and TiCoSb, whose gaps reach 2.2 eV, it fell short of all 14 measured coefficients, typically by a third. Our tests had bands that were fitted to HSE06's levels at fewer k-points."}, "notes": ["Each mass is that of one parabolic band with as many electrons and the same conductivity or Seebeck coefficient.", "The values without an axis are for grains of all orientations side by side.", "While one sign of carrier conducts, the coefficient depends on how the relaxation time changes with energy, and not on its length. The second set of values has scattering in proportion to the density of states, which in doped crystals missed measurements by more, nearly always falling short, and sometimes had the wrong sign.", "Doping only moves the Fermi level in the static crystal's bands, which is crude at 10²¹ per cm³. Phonon drag and polarons are left out, and whether the crystal can be so doped or so heated isn't calculated.", "The remaining notes are on the crystal's structure and ground state.", "The gap in r²SCAN+rVV10 is typically 20 to 30% too narrow, by our tests.", "With spin–orbit coupling a gap in r²SCAN+rVV10 is usually too narrow, so it needn't be nearer the real one than the gap without."], "structure": {"cell": {"a": 5.872, "c": 11.636}, "sites": [["Zn", "4a", 0, 0, 0], ["Be", "4b", 0, 0, 0.5], ["Te", "8d", 0.276, 0.25, 0.125]], "relaxed_in": "r²SCAN+rVV10", "starting_structure": "a calculated one from the Alexandria database"}, "values": {"net_doping_per_cm3": [1e+18, 1e+19, 1e+20, 1e+21], "seebeck_coefficient_microvolt_per_K": {"300 K": [-450, -257, -108, -52], "600 K": [-578, -382, -209, -101], "900 K": [-667, -470, -284, -142]}, "seebeck_coefficient_with_scattering_by_density_of_states_microvolt_per_K": {"300 K": [-394, -202, -44, -26], "600 K": [-486, -290, -112, -46], "900 K": [-555, -358, -173, -68]}, "seebeck_coefficient_by_axis_microvolt_per_K": {"a": {"300 K": [-451, -258, -105, -49], "600 K": [-571, -375, -201, -96], "900 K": [-657, -460, -274, -136]}, "c": {"300 K": [-441, -250, -156, -63], "600 K": [-641, -447, -279, -121], "900 K": [-732, -535, -343, -163]}}, "conductivity_over_relaxation_time_1e18_per_ohm_m_s": {"300 K": [0.073, 0.72, 6.4, 50], "600 K": [0.063, 0.63, 5.9, 51], "900 K": [0.057, 0.57, 5.5, 51]}, "conductivity_over_relaxation_time_by_axis_1e18_per_ohm_m_s": {"a": {"300 K": [0.1, 1.0, 8.9, 61], "600 K": [0.086, 0.85, 7.9, 62], "900 K": [0.074, 0.74, 7.1, 61]}, "c": {"300 K": [0.017, 0.16, 1.4, 28], "600 K": [0.018, 0.18, 2.0, 29], "900 K": [0.023, 0.23, 2.4, 30]}}, "fermi_level_above_the_conduction_band_bottom_eV": {"300 K": [-0.07, 0.0, 0.1, 0.3], "600 K": [-0.21, -0.08, 0.06, 0.28], "900 K": [-0.37, -0.19, 0.0, 0.26]}, "conductivity_mass_in_electron_masses": {"300 K": [0.38, 0.39, 0.44, 0.56], "600 K": [0.45, 0.45, 0.48, 0.56], "900 K": [0.49, 0.49, 0.51, 0.56]}, "seebeck_mass_in_electron_masses": {"300 K": [0.71, 0.72, 0.85, 1.7], "600 K": [0.96, 0.97, 1.1, 1.8], "900 K": [1.3, 1.3, 1.4, 1.9]}, "highest_power_factor_over_relaxation_time_1e10_W_per_m_K2_s": {"300 K": 13, "600 K": 52, "900 K": 100}, "doping_at_that_power_factor_per_cm3": {"300 K": 1e+21, "600 K": 1e+21, "900 K": 1e+21}, "seebeck_coefficient_at_that_power_factor_microvolt_per_K": {"300 K": -52, "600 K": -101, "900 K": -142}, "with_a_coefficient_of_at_least_100_microvolt_per_K": {"highest_power_factor_over_relaxation_time_1e10_W_per_m_K2_s": {"300 K": 8.1}, "doping_at_that_power_factor_per_cm3": {"300 K": 1e+20}, "seebeck_coefficient_at_that_power_factor_microvolt_per_K": {"300 K": -100}}, "gap_of_these_bands_eV": 2.47}, "ground_state": {"method": "r²SCAN+rVV10", "program": "dft", "energy_above_hull_meV_per_atom": 6, "magnetic_order": "none"}, "notes_on_the_results": {"notes": ["HSE06's levels were calculated at every k-point. A rough fit to them, from r²SCAN's bands, served only to choose the first of those k-points.", "The bands have a gap of 2.47 eV, against a gap of 2.07 eV in r²SCAN with spin–orbit coupling.", "Within 0.3 eV of their bottom, the conduction bands have minima at a point near k = (0, 0, 0.31) (2 valleys), at a point near k = (0.11, 0, 1) (4 valleys, 0.14 eV higher), at the zone-boundary point k = (0, 0, 1) (one valley, 0.17 eV higher), at Γ (one valley, 0.18 eV higher) and further off at other points. Here k is in the reciprocal axes of the conventional cell. Valleys with a barrier of under 15 meV between them count as one. Where two bands cross, the interpolation can make the crossing look like a valley.", "The sums count the calculated bands' states within 1.2 eV of the band edges, with BoltzTraP2's limit on the Fermi function's argument (fd._FD_XMAX) set to 60. For the second set, our script finds the mean squared velocity at each energy in bins of 0.005 meV, on up to eight randomly shifted k-meshes.", "BoltzTraP2 interpolated the bands from 227 k-points that symmetry leaves distinct, and misses further points near the edges by about 2 meV. As a check, the sums were repeated with those further points in the interpolation, with other random shifts. That changes the given tables of Seebeck coefficients and conductivities by 1% or less, with a coefficient's size taken as at least 86 μV/K and at most 500.", "The highest power factor is sought among the dopings of 10¹⁷ to 10²¹ per cm³ that give the coefficient the carriers' own sign, and leave the Fermi level within 0.5 eV of the gap. At 300, 600 and 900 K it is still rising at one of those limits. At 300 K its coefficient is under 100 μV/K in size, so the carriers' own conduction of heat would leave a poor thermoelectric."]}, "run_times": {"this_property": ["r²SCAN single point, 2 runs (8 atoms): 6 s (75 k-points) and 9 s (200 k-points) on 4 vCPUs (AMD EPYC).", "r²SCAN single point with band energies, 5 runs (8 atoms, 75 k-points): from 5 s (bands at 6 k-points) to 15 s (bands at 50 k-points) on 4 vCPUs (AMD EPYC), summing to 42 s.", "r²SCAN+SOC single point with band energies, 5 runs (8 atoms, 75 k-points): from 9 s (bands at 12 k-points) to 27 s (bands at 102 k-points) on 16 vCPUs (AMD EPYC), summing to 85 s.", "r²SCAN+SOC single point with band energies, 2 runs (8 atoms, 75 k-points): 15 s (bands at 1 k-point) and 18 s (bands at 5 k-points) on 4 vCPUs (AMD EPYC).", "Gaussian-process model of a hybrid's correction to the bands, 4 runs: 2 s each on 4 vCPUs (AMD EPYC), summing to 8 s.", "HSE06+SOC single point with band energies, 3 runs (8 atoms, 16 k-points, light settings): from 2.2 min (bands at 20 k-points) to 3.2 min (bands at 28 k-points) on 16 vCPUs (AMD EPYC), summing to 8.1 min.", "HSE06+SOC single point with band energies, 2 runs (8 atoms, 16 k-points, light settings): 5.5 min (bands at 8 k-points) and 42 min (bands at 263 k-points) on 16 vCPUs (Intel Xeon).", "BoltzTraP2, band interpolation and Boltzmann transport, 2 runs (8 atoms, 18 bands): 43 s (259 irreducible k-points) and 48 s (227 irreducible k-points) on 4 vCPUs (AMD EPYC).", "BoltzTraP2, band interpolation and search for valleys (8 atoms, 18 bands, 227 irreducible k-points): 19 s on 4 vCPUs (AMD EPYC).", "Together these used 16 vCPU-hours."]}}